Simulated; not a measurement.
{"formula": "Y2NiAuAl6", "space_group": "P4mm", "property": "Mössbauer parameters", "of": {"nucleus": "197Au"}, "method": {"name": "r²SCAN", "program": "dft", "known_error": "Those of linear gold(I) were 11 to 38% too small, and those of square-planar gold(III) up to 1.9 mm/s off, most of all where the measured one is near zero."}, "notes": ["Spin–orbit coupling is left out, which can move the gradients at and beside Au. In our tests it moved some heavy elements' by next to nothing, and Bi's in Bi₂Se₃ by over half.", "The line was fitted to shifts from −1.47 to +2.45 mm/s, so one outside that range may be further off."], "values": {"sites": {"Au": {"isomer_shift_mm_per_s": null, "quadrupole_splitting_mm_per_s": 0.09, "Vzz_1e21_V_per_m2": 0.86, "asymmetry": 0, "Vzz_axis": "along c (towards a neighbouring Al)"}}}, "structure": {"cell": {"a": 4.168, "c": 10.694}, "sites": [["Y", "1a", 0, 0, 0], ["Y", "1b", 0.5, 0.5, 0.4802], ["Ni", "1a", 0, 0, 0.3495], ["Au", "1b", 0.5, 0.5, 0.8594], ["Al", "1a", 0, 0, 0.5638], ["Al", "1b", 0.5, 0.5, 0.0883], ["Al", "2c", 0.5, 0, 0.2458], ["Al", "2c", 0.5, 0, 0.7241]], "relaxed_in": "r²SCAN", "starting_structure": "a calculated one, made by putting other elements into a structure from the Materials Project or the Crystallography Open Database and relaxing it with the learned potential PET-OMat"}, "ground_state": {"method": "r²SCAN", "program": "dft", "energy_above_hull_meV_per_atom": 31, "magnetic_order": "none"}, "notes_on_the_results": {"notes": ["The parameters are for atoms at rest. Velocities are for the γ ray of 77.3 keV. The splitting has the sign of eQVzz, for the ground level's tabulated quadrupole moment Q of +547 mb (Stone, IAEA, INDC(NDS)-0833, 2021).", "At Au the isomer shift comes out as +5.41 mm/s.", "By Löwdin's projections in the DFT code, Au's d orbitals hold 9.54 electrons, and dxy + dx²−y² − (dxz + dyz)/2 − dz² is +0.02, with z along the axis of Vzz. These counts move charge from anions to cations, so they compare only between sites with like neighbours, and to about 0.03 electron. A positive imbalance makes Vzz more positive, but uneven p orbitals, which aren't counted, often outweigh it.", "The isomer shift is against a source in Pt, from the density at the nucleus by a straight line that is fitted to the measured shifts of 12 sites. It misses those by nearly a fifth of their range, so the shift isn't given as a value."]}, "run_times": {"this_property": ["r²SCAN single point with electric field gradients (10 atoms, 2,250 k-points): 3.6 min on 4 vCPUs (Intel Xeon).", "r²SCAN single point with electric field gradients on a coarser k-mesh as a check (10 atoms, 968 k-points): 42 s on 4 vCPUs (Intel Xeon).", "r²SCAN single point (10 atoms, 486 k-points): 26 s on 4 vCPUs (AMD EPYC).", "Together these used 19 vCPU-minutes."]}}